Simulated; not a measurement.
{"formula": "Al2VO5", "space_group": "Cmcm", "property": "phonon spectrum", "method": {"name": "harmonic phonons by finite displacements in r²SCAN+U", "program": "The DFT code for the forces and phonopy 4.13 for the interpolation, with our own scripts for the force constants and sums", "known_error": "In our tests of r²SCAN on magnetic insulators, mostly with a U, the highest optical frequency at Γ, without any longitudinal shift, was typically 1% from the measured one and at worst 35% (17 crystals), and the entropy, which lacks the spins' part, up to 22% too low (4)."}, "notes": ["The force constants are from frozen waves at 6 distinct wavevectors, on a superlattice that is at least 7 Å across.", "Its magnetic state has less symmetry than its space group, as has any distortion that comes with it, which can split modes, and where it makes two kinds of one named point, the softer is listed.", "The LO–TO splitting is from Born charges and ε∞ found by perturbation theory with PBEsol+U, on the crystal as relaxed in PBEsol+U, with a U of 2.4 eV on V, so the longitudinal modes and the highest frequency are less sure than the rest.", "The optical frequencies at Γ are without the shift of the longitudinal modes.", "The sums over the modes are given whether or not the crystal survives to each temperature, and leave out anharmonicity, thermal expansion and the spins' part.", "An instability between the calculated wavevectors could be missed, as could a weak one to a uniform strain.", "The Debye temperature is that of a Debye spectrum with the same mean frequency, and can lie far from the usual one, which rests on the sound waves.", "Wavevectors q are in the reciprocal axes of the conventional cell. After ≡ comes the shortest equivalent one.", "The remaining notes are on the crystal's structure and ground state.", "r²SCAN+U can choose the wrong magnetic order, or give one to a crystal that really has none.", "A U can give moments to a compound with one d electron that really has none, as it does the metal SrVO₃, and VO₂, whose ions really pair."], "caution": "Some of these results are doubtful; see the notes after them.", "structure": {"cell": {"a": 3.546, "b": 9.329, "c": 9.71}, "sites": [["Al", "8f", 0, 0.1411, 0.0552], ["V", "4c", 0, 0.8209, 0.25], ["O", "4c", 0, 0.2468, 0.25], ["O", "8f", 0, 0.0451, 0.6158], ["O", "8f", 0, 0.3122, 0.569]], "relaxed_in": "r²SCAN+U (U = 1 eV on V)", "starting_structure": "a calculated one from the Alexandria database"}, "values": {"has_imaginary_modes": false, "highest_frequency_cm-1": 923, "optical_frequencies_at_gamma_cm-1": [126, 134, 138, 180, 186, 216, 239, 239, 259, 263, 285, 296, 301, 330, 350, 355, 360, 361, 385, 403, 418, 445, 447, 463, 466, 471, 507, 511, 517, 529, 542, 550, 556, 571, 596, 605, 672, 725, 732, 751, 805, 825, 827, 891, 912], "highest_longitudinal_frequency_at_gamma_cm-1": 921, "frequencies_at_zone_boundary_cm-1": {"q = (1/2, 1/2, 0)": [67, 142, 163, 191, 202, 210, 219, 233, 241, 260, 273, 304, 307, 314, 323, 324, 345, 378, 380, 393, 418, 422, 422, 427, 442, 443, 469, 479, 506, 508, 529, 543, 562, 568, 574, 585, 591, 614, 674, 708, 709, 748, 762, 769, 792, 839, 873, 888], "q = (0, 0, 1/2)": [75, 75, 84, 84, 141, 141, 171, 171, 237, 237, 249, 249, 272, 272, 337, 337, 342, 342, 358, 358, 391, 391, 398, 398, 439, 439, 459, 459, 501, 501, 525, 525, 548, 548, 562, 562, 598, 598, 661, 661, 736, 736, 816, 816, 842, 842, 904, 904], "q = (1/2, 1/2, 1/2)": [104, 140, 165, 173, 190, 192, 216, 229, 266, 267, 290, 291, 313, 324, 326, 337, 356, 362, 380, 380, 395, 398, 421, 423, 449, 451, 476, 485, 516, 518, 538, 538, 557, 570, 577, 578, 600, 600, 682, 683, 732, 736, 772, 772, 808, 810, 884, 884], "q = (1, 0, 0) ≡ (0, 1, 0)": [110, 137, 141, 168, 198, 198, 213, 225, 242, 245, 248, 260, 262, 262, 273, 276, 306, 308, 321, 361, 368, 388, 397, 401, 414, 442, 453, 454, 459, 490, 508, 514, 555, 557, 583, 591, 603, 612, 641, 691, 726, 726, 750, 808, 826, 870, 897, 922], "q = (1, 0, 1/2) ≡ (0, 1, 1/2)": [127, 127, 141, 141, 216, 216, 231, 231, 240, 240, 244, 244, 261, 261, 280, 280, 295, 295, 364, 364, 366, 366, 399, 399, 428, 428, 456, 456, 478, 478, 503, 503, 556, 556, 586, 586, 616, 616, 646, 646, 737, 737, 798, 798, 819, 819, 918, 918]}, "dispersion_cm-1": {"(ζ, 0, 0)": {"ζ = 0": [0, 0, 0, 126, 136, 138, 186, 216, 236, 239, 239, 259, 267, 285, 296, 301, 330, 350, 355, 361, 370, 385, 403, 418, 445, 447, 463, 466, 471, 507, 511, 517, 529, 542, 556, 568, 596, 605, 672, 698, 725, 736, 805, 825, 827, 879, 891, 912], "ζ = 1/2*": [56, 148, 188, 203, 208, 215, 228, 228, 231, 235, 250, 296, 298, 310, 317, 322, 370, 377, 386, 392, 418, 427, 430, 441, 455, 455, 460, 476, 495, 500, 507, 536, 555, 569, 583, 592, 595, 622, 677, 706, 710, 748, 760, 768, 791, 836, 874, 888], "ζ = 1": [110, 137, 141, 168, 198, 198, 213, 225, 242, 245, 248, 260, 262, 262, 273, 276, 306, 308, 321, 361, 368, 388, 397, 401, 414, 442, 453, 454, 459, 490, 508, 514, 555, 557, 583, 591, 603, 612, 641, 691, 726, 726, 750, 808, 826, 870, 897, 922]}, "(0, ζ, 0)": {"ζ = 0": [0, 0, 0, 127, 134, 138, 180, 186, 216, 239, 239, 259, 263, 285, 296, 302, 330, 350, 355, 360, 361, 385, 403, 418, 445, 454, 466, 471, 488, 507, 511, 517, 542, 550, 556, 571, 596, 605, 613, 713, 726, 732, 751, 805, 825, 891, 912, 921], "ζ = 1/2*": [76, 80, 138, 162, 171, 173, 191, 192, 211, 236, 252, 252, 263, 268, 295, 300, 305, 306, 357, 364, 376, 385, 388, 415, 438, 439, 465, 471, 477, 484, 498, 511, 552, 555, 558, 592, 601, 623, 639, 685, 725, 728, 751, 806, 826, 892, 893, 923], "ζ = 1": [110, 137, 141, 168, 198, 198, 213, 225, 242, 245, 248, 260, 262, 262, 273, 276, 306, 308, 321, 361, 368, 388, 397, 401, 414, 442, 453, 454, 459, 490, 508, 514, 555, 557, 583, 591, 603, 612, 641, 691, 726, 726, 750, 808, 826, 870, 897, 922]}, "(0, 0, ζ)": {"ζ = 0": [0, 0, 0, 126, 138, 149, 184, 186, 216, 239, 239, 259, 285, 296, 301, 330, 350, 355, 360, 360, 366, 385, 403, 418, 445, 447, 463, 468, 471, 511, 517, 529, 542, 550, 556, 570, 596, 605, 639, 672, 725, 750, 805, 825, 827, 850, 891, 912], "ζ = 1/4*": [41, 42, 68, 109, 130, 149, 180, 193, 207, 242, 253, 255, 268, 288, 316, 333, 348, 353, 356, 360, 372, 392, 400, 422, 422, 449, 461, 465, 487, 508, 513, 538, 540, 550, 557, 568, 597, 602, 648, 670, 728, 746, 809, 823, 832, 848, 895, 910], "ζ = 1/2": [75, 75, 84, 84, 141, 141, 171, 171, 237, 237, 249, 249, 272, 272, 337, 337, 342, 342, 358, 358, 391, 391, 398, 398, 439, 439, 459, 459, 501, 501, 525, 525, 548, 548, 562, 562, 598, 598, 661, 661, 736, 736, 816, 816, 842, 842, 904, 904]}}, "density_of_states": {"bin_width_cm-1": 50, "percent_of_modes": [0, 2, 4, 6, 9, 8, 8, 8, 9, 8, 7, 10, 2, 3, 4, 4, 4, 3, 2]}, "mean_frequency_cm-1": 453, "mean_frequency_by_element_cm-1": {"Al": 411, "V": 344, "O": 492}, "debye_temperature_of_the_mean_frequency_K": 870, "widest_gap_cm-1": 0, "zero_point_energy_meV_per_atom": 84.3, "vibrational_free_energy_meV_per_atom": {"50 K": 84, "100 K": 84, "200 K": 78, "298 K": 67, "600 K": 1, "1000 K": -140}, "vibrational_entropy_J_per_K_mol_atoms": {"50 K": 0.5, "100 K": 2.3, "200 K": 7.9, "298 K": 13.7, "600 K": 27.7, "1000 K": 39.5}, "isochoric_heat_capacity_J_per_K_mol_atoms": {"50 K": 1.1, "100 K": 4.7, "200 K": 12.1, "298 K": 16.9, "600 K": 22.3, "1000 K": 23.9}, "isochoric_specific_heat_at_298_K_J_per_g_K": 0.729, "mean_on_site_force_constant_N_per_m": {"Al": 319, "V": 461, "O": 276}, "rms_displacement_along_one_axis_at_298_K_Å": null, "rms_displacement_along_one_axis_at_0_K_Å": null, "rms_displacement_by_axis_at_298_K_Å": null}, "ground_state": {"method": "r²SCAN+U", "program": "dft", "energy_above_hull_meV_per_atom": 41, "magnetic_order": "ferromagnetic", "kind_of_order_is_decided_in_this_method": false}, "notes_on_the_results": {"notes": ["No mode is imaginary at the wavevectors that were calculated. Between them the interpolation dips to 36i cm⁻¹ in a few modes, which is probably its own error.", "The zone's boundary is listed only where a wave doubles the cell. The softest mode there has 47% of its kinetic energy on O, 42% on Al and 10% on V, and moves the atoms mostly along c. O moves furthest.", "The spectrum has no gap wider than 6 cm⁻¹.", "The displacements are unsettled and may be far off, and the sums at 50 to 200 K are less sure than the rest, since they rest on the longest waves, which the interpolation makes too soft.", "The forces are those of its calculated ferromagnetic order at 0 K.", "Its d or f orbitals are ordered, and how its modes split depends on which of their states the search found.", "The dispersion's lines are in the reciprocal axes of the conventional cell, and run from Γ up to the wave that doubles the primitive cell. A point with * is interpolated, which is least sure for the lowest branches, and can make a real mode imaginary. At ζ = 0 the longitudinal modes have their shift for that direction. On a superlattice under 10 Å across, a low mode with * can be off by half or more, as one was in our test of HfVGe. The moments make some equivalent directions unlike. Each line is only one of those, and its indices don't say which. Here the interpolation may well make the lowest modes too soft.", "The remaining notes are on the crystal's structure and ground state.", "The magnetic order is undecided, since the lowest states are too close to rank with confidence.", "The gap depends on the order: in r²SCAN+U and on the same k-points, another state, with opposed spins and no net moment, has a gap that is 0.11 eV wider."]}, "run_times": {"this_property": ["r²SCAN+U single point, 115 runs (spin-polarised): from 30 s (16 atoms, 384 k-points) to 3.0 min (32 atoms, 192 k-points) on 16 vCPUs (AMD EPYC), summing to 3.7 h.", "PBEsol+U single point, 6 runs (16 atoms, spin-polarised): from 6 s (40 k-points, light settings) to 34 s (320 k-points) on 4 vCPUs (AMD EPYC), summing to 1.8 min.", "PBEsol+U search for the lowest filling of the orbitals, 2 runs (16 atoms, 24 k-points, spin-polarised, light settings): 8 to 36 s each on 4 vCPUs (AMD EPYC).", "PBEsol+U relaxation (16 atoms, 128 k-points, spin-polarised, 10 steps): 25 s on 16 vCPUs (AMD EPYC).", "PBEsol+U single point with band energies (16 atoms, 288 k-points, bands at 148 k-points, spin-polarised): 12 s on 16 vCPUs (AMD EPYC).", "PBEsol+U single point with band energies (16 atoms, 288 k-points, bands at 11 k-points, spin-polarised): 17 s on 4 vCPUs (AMD EPYC).", "PBEsol+U DFPT permittivity and Born charges with their ground state (16 atoms, 288 k-points, 1,152-point k-mesh for the field's response in a reduced basis, 1,536-point k-mesh for the sum of the electric susceptibility, spin-polarised): 5.9 min on 16 vCPUs (AMD EPYC).", "phonopy, phonon spectrum and thermal properties from given force constants (16 atoms): 8 s on 4 vCPUs (AMD EPYC).", "phonopy, phonon density of states from given force constants (16 atoms): 4 s on 4 vCPUs (AMD EPYC).", "phonopy, phonon dispersion from given force constants (16 atoms): 2 s on 4 vCPUs (AMD EPYC).", "Together these used 61 vCPU-hours."]}}